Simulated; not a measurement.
{"formula": "Sn2IF3", "space_group": "Cmcm", "property": "relaxed structure and formation energy", "method": {"name": "r²SCAN", "program": "our DFT code", "known_error": "On oxides and halides in our tests, it missed measured formation enthalpies by 0.07 eV per atom and volumes by 1% on average. Its competing phases and elements may have used any of our builds. Put on one zero, their energies agreed within 0.13 meV per atom in nine of ten, but about one magnetic run in fifty ended in another state."}, "notes": ["The values with spin–orbit coupling rest on a further run, with no atom moved. All the others leave it out. In our tests on six compounds, our DFT code and VASP differed by 0.01 eV per atom on average in the coupling's effect on the formation energy.", "The hull is built from a list of measured and predicted phases of these elements, in the same method. Most of those were relaxed by a learned potential and then loosely by DFT, which in a few left the potential's cell as it was.", "A label such as F1 counts that element's sites, in the structure's order.", "The formation energy is relative to grey Sn, solid I₂ and F₂ molecules.", "The gap of a halide in r²SCAN is typically 25 to 35% too narrow, by our tests.", "With spin–orbit coupling a gap in r²SCAN is usually too narrow, so it needn't be nearer the real one than the gap without."], "caution": "Some of these results are doubtful; see the notes after them.", "structure": {"cell": {"a": 4.311, "b": 14.168, "c": 9.055}, "sites": [["Sn", "8f", 0, 0.1416, 0.0382], ["I", "4c", 0, 0.4987, 0.25], ["F", "4c", 0, 0.2077, 0.25], ["F", "8f", 0, 0.2902, 0.5399]], "relaxed_in": "r²SCAN", "before_relaxation": {"source": "a calculated one from the Materials Project", "space_group": "Cmcm", "cell": {"a": 4.307, "b": 13.977, "c": 9.074}, "sites": [["Sn", "8f", 0, 0.1398, 0.038], ["I", "4c", 0, 0.4935, 0.25], ["F", "4c", 0, 0.2075, 0.25], ["F", "8f", 0, 0.2906, 0.5414]]}}, "values": {"formation_energy_eV_per_atom": -1.945, "energy_above_hull_meV_per_atom": 0, "cohesive_energy_eV_per_atom": 3.68, "band_gap_eV": 2.81, "gap_is_direct": false, "least_direct_gap_eV": 2.99, "density_g_per_cm3": 5.06, "volume_Å3_per_atom": 23.04, "magnetic_order": "none", "formation_energy_with_spin_orbit_eV_per_atom": -1.93, "band_gap_with_spin_orbit_eV": 2.69, "least_direct_gap_with_spin_orbit_eV": 2.88, "dimensions_of_bonding": 3, "is_polar": false, "nearest_neighbours_Å": {"Sn–F": 2.13, "Sn–I": 3.52}, "neighbours": {"Sn": "4 F (1 at 2.13, 1 at 2.22 and 2 at 2.36 Å), 4 I (2 at 3.52 and 2 at 3.93 Å) and 3 Sn (2 at 3.82 and 1 at 3.84 Å) [2 more F at 4.00 Å]", "I": "8 Sn (4 at 3.52 and 4 at 3.93 Å)", "F1": "2 Sn at 2.13 Å (128° apart)", "F2": "3 Sn (1 at 2.22 and 2 at 2.36 Å)"}, "lowest_mixture_of_other_formulas": [{"formula": "Sn3IF5", "space_group": "P2_1/c", "share_of_atoms": 0.9, "formation_energy_eV_per_atom": -2.096, "structure_is_from": "the Materials Project"}, {"formula": "SnI2", "space_group": "P6_3mc", "share_of_atoms": 0.1, "formation_energy_eV_per_atom": -0.533, "structure_is_by_analogy": true}], "energy_above_that_mixture_meV_per_atom": -6}, "measured": ["Measured at an unlisted temperature: a = 4.371 Å, b = 13.502 Å and c = 9.340 Å (Acta Crystallographica B 39, 280, 1983; COD 2106885). The relaxed volume is 0.3% larger. Only the cell is compared, since that entry's coordinates are uncertain.", "Measured: volume 22.97 Å³/atom (diffraction)."], "notes_on_the_results": {"notes": ["A learned potential took the relaxation's first steps, and DFT finished it. Its relaxation looked for no distortion of lower symmetry, except any that an order of spins or orbitals brings. A separate calculation of its harmonic phonons, in the same method, gave an imaginary mode. That may mean that the crystal would distort at 0 K. These values are for the structure as given.", "Through its 4 I and 4 F, Sn shares faces with 4 Sn, edges with 7 Sn, and corners with 8 Sn.", "The strongest bonds, judged by their lengths, form a three-dimensional network, which would be layers without the Sn–I bonds of 3.93 Å or more.", "Another structure of this formula, one from the Materials Project in space group C222_1, lies 1 meV per atom below the crystal, which counts as a tie, and its volume is about 2% larger.", "The relaxed crystal is itself among the listed phases, one from the Materials Project, and the Materials Project or the COD lists a sample in its space group.", "No moments survive from a start with parallel spins.", "The band gap is indirect, from the zone-boundary point k = (0, 1, 0) to Γ. The least direct gap lies at Γ. Here k is in the reciprocal axes of the conventional cell."]}, "run_times": {"relaxation_and_ground_state": ["The learned potential PET-MAD, first guess at the structure, which DFT may not use (12 atoms): 11 s on 4 vCPUs (AMD EPYC).", "Our DFT code, r²SCAN single point, 2 runs (12 atoms): 7 s (24 k-points) and 12 s (48 k-points, spin-polarised) on 4 vCPUs (AMD EPYC).", "Our DFT code, r²SCAN relaxation (12 atoms, 48 k-points, 8 steps): 18 s on 4 vCPUs (AMD EPYC).", "Our DFT code, r²SCAN relaxation (12 atoms, 144 k-points, 2 steps): 8 s on 16 vCPUs (AMD EPYC).", "Our DFT code, r²SCAN single point with band energies (12 atoms, 48 k-points, bands at 62 k-points): 9 s on 16 vCPUs (AMD EPYC).", "Our DFT code, r²SCAN single point with band energies, 2 runs (12 atoms, 48 k-points): 18 s (bands at 34 k-points) and 22 s (bands at 51 k-points) on 4 vCPUs (AMD EPYC).", "Our DFT code, r²SCAN+SOC single point with band energies, 2 runs (12 atoms, 24 k-points): 11 s (bands at 10 k-points) and 12 s (with a search for the band edges over many further k-points) on 16 vCPUs (AMD EPYC).", "Together these used 17 vCPU-minutes."]}}